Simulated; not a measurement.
{"formula": "NdPS4", "space_group": "I4_1/acd", "property": "refractive index and optical absorption", "method": {"name": "r²SCAN by independent particles, moved to HSE06's gap, without excitons, local fields, phonons or spin–orbit coupling", "program": "our DFT code", "known_error": "We have no test with 4f electrons held in the core, and in our tests on 54 other crystals with direct gaps over 1.2 eV, it missed the refractive index measured below the gap by 3% on average."}, "notes": ["The 4f electrons of Nd are held in the core, so every transition from or to them is missing, and the real crystal can absorb light below these onsets.", "The onsets share the error of HSE06's gap. In our tests on six semiconductors with 4f electrons in the core, HSE06's gap was narrower than the measured one, mostly an edge of absorption, by 0.35 eV on average and by up to 0.6.", "Coordinates of k are in the reciprocal axes of the conventional cell.", "The remaining notes are on the crystal's structure and ground state.", "Nd is calculated as trivalent, with its 4f electrons held in the core, so their moment and levels are left out. Its PAW file is pslibrary's, regenerated with an added f projector that was set by agreement with VASP.", "The gap in r²SCAN is usually too narrow, but the 4f levels that are left out, above all Pr's and Tb's, can really lie inside a wide gap, and make the real one narrower still."], "caution": "The crystal's structure or ground state is in some doubt; see the notes after the results.", "values": {"refractive_index_at_long_wavelengths": 2.33, "electronic_permittivity": 5.42, "refractive_index_at_589_nm": 2.43, "refractive_index_at_589_nm_by_polarisation": {"across c": 2.42, "along c": 2.46}, "birefringence_at_long_wavelengths": 0.039, "birefringence_at_589_nm": 0.045, "abbe_number": 16, "onset_of_direct_absorption_at_1_per_μm_eV": 3.34, "onset_above_band_gap_eV": 0.03, "onset_of_direct_absorption_at_10_per_μm_eV": 4.07, "direct_absorption_at_589_nm_per_μm": 0, "efficiency_of_an_ideal_solar_cell_0.5_μm_thick_by_direct_absorption_percent": 1.9}, "structure": {"origin_choice": 2, "cell": {"a": 10.957, "c": 19.442}, "sites": [["Nd", "8a", 0, 0.25, 0.375], ["Nd", "8b", 0, 0.25, 0.125], ["P", "16e", 0.0375, 0, 0.25], ["S", "32g", 0.0669, 0.002, 0.8368], ["S", "32g", 0.0925, 0.1131, 0.0019]], "relaxed_in": "r²SCAN", "starting_structure": "a measured one from the Crystallography Open Database"}, "ground_state": {"method": "r²SCAN", "program": "our DFT code", "energy_above_hull_meV_per_atom": 0, "magnetic_order_without_4f_moments": "none"}, "notes_on_the_results": {"notes": ["Every transition is moved up by 0.64 eV, which makes the least direct gap 3.32 eV, as in HSE06. That is also its band gap, to within 0.02 eV.", "The transition across r²SCAN's least direct gap, at a point near k = (0.2, 0, 1), is weak: its Kane energy 2|p|²/m is 0.24 eV, as a mean over polarisations (0.00 across c and 0.72 along c). That is summed over the 2 transitions within about 0.03 eV of the lowest. The first transition at that point whose mean Kane energy is 1 eV or more lies 1.38 eV higher.", "Some polarisation reaches 1 per μm at 3.32 eV, and at 3.51 eV all of them do, a spread of 0.19 eV. By axis, it is first reached at 3.51 eV across c and 3.32 eV along c.", "Up to 10 eV, the mean ε₂, smoothed by 0.1 eV, has peaks of 7.8 at 5.4 eV, 7.5 at 7.0 eV and 7.6 at 7.7 eV.", "The remaining notes are on the crystal's structure and ground state.", "Learned potentials relaxed some other structures of this formula and put them higher, and DFT didn't calculate them, so one may still be lower."]}, "run_times": {"this_property": ["Our DFT code, HSE06 single point with band energies (48 atoms, 9 k-points, bands at 6 k-points): 8.3 min on 32 vCPUs (AMD EPYC).", "Our DFT code, r²SCAN single point with independent-particle optics (48 atoms, 16 k-points, 412 bands, k·p interpolation between the k-points): 4.4 min on 4 vCPUs (AMD EPYC).", "Our DFT code, r²SCAN single point with independent-particle optics (48 atoms, 16 k-points, 1 k-point for the optics, 134 empty bands): 30 s on 16 vCPUs (AMD EPYC).", "Together these used 4.9 vCPU-hours."]}}